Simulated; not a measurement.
{"formula": "La6IrIn3", "space_group": "Pnnm", "property": "Mössbauer parameters", "of": {"nucleus": "193Ir"}, "method": {"name": "r²SCAN", "program": "dft", "known_error": "These runs use's own PAW data, which differ from the ground state's."}, "notes": ["Spin–orbit coupling is left out, which can move the gradients at and beside Ir and In. In our tests it moved some heavy elements' by next to nothing, and Bi's in Bi₂Se₃ by over half."], "structure": {"cell": {"a": 9.432, "b": 11.824, "c": 5.658}, "sites": [["La", "4g", 0.0087, 0.235, 0], ["La", "4g", 0.3066, 0.9414, 0], ["La", "4g", 0.3482, 0.5666, 0], ["Ir", "2a", 0, 0, 0], ["In", "2c", 0, 0.5, 0], ["In", "4g", 0.3465, 0.2418, 0]], "relaxed_in": "r²SCAN", "starting_structure": "a calculated one from the Alexandria database"}, "values": {"sites": {"Ir": {"isomer_shift_mm_per_s": 2.77, "quadrupole_splitting_mm_per_s": -6.29, "Vzz_1e21_V_per_m2": -39.8, "asymmetry": 0.39, "Vzz_axis": "along c"}}}, "ground_state": {"method": "r²SCAN", "program": "dft", "energy_above_hull_meV_per_atom": 73, "magnetic_order": "none"}, "notes_on_the_results": {"notes": ["The parameters are for atoms at rest. Velocities are for the γ ray of 73 keV. The splitting has the sign of eQVzz, for the ground level's tabulated quadrupole moment Q of +751 mb (Stone, IAEA, INDC(NDS)-0833, 2021).", "By Löwdin's projections in the DFT code, Ir's d orbitals hold 8.02 electrons, and dxy + dx²−y² − (dxz + dyz)/2 − dz² is −0.05, with z along the axis of Vzz. These counts move charge from anions to cations, so they compare only between sites with like neighbours, and to about 0.03 electron. A positive imbalance makes Vzz more positive, but uneven p orbitals, which aren't counted, often outweigh it.", "The isomer shift is against Ir metal, from the density at the nucleus by a straight line that is fitted to the measured shifts of 7 sites. So few sites make the known error itself unsure, and five of them are complex ions, which we calculated in salts of our own choice.", "The remaining notes are on the crystal's structure and ground state.", "The crystal's relaxation began in space group P2_1/c with 20 atoms in the primitive cell, and ended within 0.03 Å of the higher symmetry of space group Pnnm."]}, "run_times": {"this_property": ["r²SCAN single point with electric field gradients (20 atoms, 324 k-points): 51 s on 16 vCPUs (Intel Xeon).", "r²SCAN single point with electric field gradients on a coarser k-mesh as a check (20 atoms, 144 k-points): 98 s on 4 vCPUs (Intel Xeon).", "r²SCAN single point (20 atoms, 144 k-points): 1.9 min on 16 vCPUs (Intel Xeon).", "Together these used 50 vCPU-minutes."]}}